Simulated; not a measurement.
{"formula": "Na2TeO4", "space_group": "Pbcn", "property": "Seebeck coefficient against doping and temperature", "of": {"carriers": "holes"}, "method": {"name": "Boltzmann equation at a constant relaxation time, on HSE06's bands with spin–orbit coupling, as our own script fitted them to its levels and r²SCAN's", "program": "The DFT code and BoltzTraP2 26.3.1", "known_error": "In our only tests with gaps over 1 eV in r²SCAN, on three oxides and TiCoSb, whose gaps reach 2.2 eV, it fell short of all 14 measured coefficients, typically by a third. Our checks add no k-points between the lines that a note describes, so a value can occasionally be off by several times what they show, above all where many bands cross near an edge, as in a supercell."}, "notes": ["Each mass is that of one parabolic band with as many holes and the same conductivity or Seebeck coefficient.", "The values without an axis are for grains of all orientations side by side.", "While one sign of carrier conducts, the coefficient depends on how the relaxation time changes with energy, and not on its length. The second set of values has scattering in proportion to the density of states, which in doped crystals missed measurements by more, nearly always falling short, and sometimes had the wrong sign.", "Doping only moves the Fermi level in the static crystal's bands, which is crude at 10²¹ per cm³. Phonon drag and polarons are left out, and whether the crystal can be so doped or so heated isn't calculated.", "The remaining notes are on the crystal's structure and ground state.", "The gap in r²SCAN is typically 20 to 30% too narrow, by our tests."], "caution": "Some of these results are doubtful; see the notes after them.", "structure": {"cell": {"a": 5.736, "b": 12.151, "c": 5.214}, "sites": [["Na", "4c", 0, 0.1415, 0.25], ["Na", "4c", 0, 0.7247, 0.25], ["Te", "4c", 0, 0.4282, 0.25], ["O", "8d", 0.1791, 0.4494, 0.5716], ["O", "8d", 0.2024, 0.3256, 0.1119]], "relaxed_in": "r²SCAN", "starting_structure": "a measured one from the Crystallography Open Database"}, "values": {"net_doping_per_cm3": [1e+18, 1e+19, 1e+20, 1e+21], "seebeck_coefficient_microvolt_per_K": {"300 K": [694, 496, 303, 136], "600 K": [791, 592, 394, 200], "900 K": [825, 627, 428, 229]}, "seebeck_coefficient_with_scattering_by_density_of_states_microvolt_per_K": {"300 K": [616, 418, 223, 45], "600 K": [722, 523, 325, 130], "900 K": [772, 574, 376, 177]}, "seebeck_coefficient_by_axis_microvolt_per_K": {"a": {"300 K": [696, 498, 304, 137], "600 K": [790, 592, 394, 199], "900 K": [822, 623, 425, 226]}, "b": {"300 K": [704, 506, 312, 145], "600 K": [797, 599, 401, null], "900 K": [null, null, null, null]}, "c": {"300 K": [654, 456, 260, 84], "600 K": [760, 561, 364, 172], "900 K": [828, 630, 432, 239]}}, "conductivity_over_relaxation_time_1e18_per_ohm_m_s": {"300 K": [0.0052, 0.052, 0.5, 3.8], "600 K": [0.0023, 0.023, 0.23, 2.0], "900 K": [0.0014, 0.014, 0.14, 1.2]}, "conductivity_over_relaxation_time_by_axis_1e18_per_ohm_m_s": {"a": {"300 K": [0.0072, 0.072, 0.7, 5.4], "600 K": [0.0032, 0.032, 0.32, 2.8], "900 K": [0.0019, 0.019, 0.19, 1.7]}, "b": {"300 K": [0.0066, 0.066, 0.64, 5.2], "600 K": [0.0031, 0.031, 0.31, null], "900 K": [null, null, null, null]}, "c": {"300 K": [0.0018, 0.018, 0.17, 0.98], "600 K": [0.00057, 0.0057, 0.056, 0.45], "900 K": [0.00032, 0.0031, 0.031, 0.28]}}, "fermi_level_below_the_valence_band_top_eV": {"300 K": [-0.15, -0.09, -0.02, 0.05], "600 K": [-0.38, -0.26, -0.14, -0.01], "900 K": [-0.63, -0.45, -0.27, -0.09]}, "conductivity_mass_in_electron_masses": {"300 K": [5.4, 5.4, 5.6, 7.3], "600 K": [12, 12, 12, 14], "900 K": [21, 21, 21, 23]}, "seebeck_mass_in_electron_masses": {"300 K": [4.7, 4.8, 4.8, 5.3], "600 K": [5.0, 5.0, 5.0, 4.8], "900 K": [4.3, 4.3, 4.3, 4.1]}, "highest_power_factor_over_relaxation_time_1e10_W_per_m_K2_s": {"300 K": 7.3, "600 K": 8.0, "900 K": 6.5}, "doping_at_that_power_factor_per_cm3": {"300 K": 7e+20, "600 K": 1e+21, "900 K": 1e+21}, "seebeck_coefficient_at_that_power_factor_microvolt_per_K": {"300 K": 160, "600 K": 200, "900 K": 229}, "gap_of_these_bands_eV": 3.9}, "ground_state": {"method": "r²SCAN", "program": "dft", "energy_above_hull_meV_per_atom": 0, "magnetic_order": "none"}, "notes_on_the_results": {"notes": ["The holes are so heavy that they may hop rather than move in bands, which the calculation assumes.", "The bands are r²SCAN's, corrected by a fit to HSE06's own levels at 36 k-points. Near the edges the fit misses a point that is left out of it by about 2 meV, on average.", "The bands have a gap of 3.90 eV, against a gap of 2.79 eV in r²SCAN with spin–orbit coupling.", "The sums count the calculated bands' states within 1.2 eV of the band edges, with BoltzTraP2's limit on the Fermi function's argument (fd._FD_XMAX) set to 60. For the second set, our script finds the mean squared velocity at each energy in bins of 0.005 meV, on up to eight randomly shifted k-meshes.", "BoltzTraP2 interpolated the bands from 217 k-points that symmetry leaves distinct, and misses further points near the edges by about 1 meV. The crystal's lattice planes lie up to 12.2 Å apart, so each k-point near a band edge was put on a line of 12 across the zone, at right angles to those planes. As a check, the sums were repeated with lines of half as many, and with a Fourier series that is smoother from one line to the next, each time with other random shifts. That changes the given tables of Seebeck coefficients and conductivities by 5% or less, with a coefficient's size taken as at least 86 μV/K and at most 500. Any that it changes by over 5%, or doesn't give, is null, as is an axis's coefficient wherever its conductivity is. So is any mass or power factor that rests on one, or itself changes by over 10%, or whose best doping isn't settled.", "The highest power factor is sought among the dopings of 10¹⁷ to 10²¹ per cm³ that give the coefficient the carriers' own sign, and leave the Fermi level within 0.5 eV of the gap. At 600 and 900 K it is still rising at one of those limits."]}, "run_times": {"this_property": ["r²SCAN+SOC single point with band energies, 5 runs (28 atoms, 24 k-points): from 11 s (bands at 4 k-points) to 26 s (bands at 52 k-points) on 16 vCPUs (AMD EPYC), summing to 87 s.", "Gaussian-process model of a hybrid's correction to the bands, 3 runs: 2 s each on 4 vCPUs (AMD EPYC), summing to 6 s.", "HSE06+SOC single point with band energies, 5 runs (28 atoms, 12 k-points, bands at 6 k-points, light settings): 1.9 to 3.1 min each on 32 vCPUs (Intel Xeon), summing to 13 min.", "r²SCAN+SOC single point with band energies, 3 runs (28 atoms, 24 k-points): from 83 s to 1.7 min (both of those: bands at 50 k-points) on 16 vCPUs (Intel Xeon), summing to 4.7 min.", "BoltzTraP2, band interpolation and Boltzmann transport, 3 runs (28 atoms, 18 bands): from 32 s (217 irreducible k-points) to 36 s (148 irreducible k-points) on 4 vCPUs (AMD EPYC), summing to 1.7 min.", "Together these used 8.7 vCPU-hours."]}}